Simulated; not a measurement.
{"formula": "AgBiCr2O8", "space_group": "I-4", "property": "second-order optical susceptibility", "method": {"name": "r²SCAN perturbation theory to third order, for the electrons at low frequency with the ions held", "program": "The DFT code, with our own scripts for the figures over directions", "known_error": "In our tests on 17 crystals with gaps over 1.5 eV in r²SCAN, a main entry was typically 15% from the one measured with infrared light and at worst 3 times it, in NaNO₂, and small entries were far rougher."}, "notes": ["The response has local fields but no excitons, and keeps r²SCAN's own gap, which is about 1.6 eV on its k-mesh, though a mesh can miss the band edges.", "d is half of χ⁽²⁾, in Voigt's notation with x, y and z along a, b and c. Symmetry, and Kleinman's at low frequency, gives the entries that aren't listed, and all change sign in the inverted crystal.", "A powder's d is Kurtz and Perry's root mean square over orientations, which ignores phase matching. The largest d is a size, without its sign.", "The tests that give the known error had no compound of Bi.", "The values leave out spin–orbit coupling.", "The remaining notes are on the crystal's structure and ground state.", "The gap in r²SCAN is typically 20 to 30% too narrow, by our tests.", "With spin–orbit coupling a gap in r²SCAN is usually too narrow, so it needn't be nearer the real one than the gap without."], "caution": "Some of these results are doubtful; see the notes after them.", "structure": {"cell": {"a": 5.069, "c": 11.626}, "sites": [["Ag", "2a", 0, 0, 0], ["Bi", "2c", 0, 0.5, 0.25], ["Cr", "2b", 0, 0, 0.5], ["Cr", "2d", 0, 0.5, 0.75], ["O", "8g", 0.1232, 0.2398, 0.4201], ["O", "8g", 0.1295, 0.7435, 0.8259]], "relaxed_in": "r²SCAN", "starting_structure": "a measured one from the Crystallography Open Database"}, "values": {"powder_d_pm_per_V": 19.2, "largest_d_with_pump_and_harmonic_polarised_alike_pm_per_V": 26.3, "light_polarised_for_that_d": "at θ = 55° from z and φ = −14° from x", "d_pm_per_V": {"d31": -20.2, "d14": 10.4}, "refractive_indices_for_light_polarised": {"across c": 2.668, "along c": 2.488}, "miller_ratio_pm_per_V": 0.098}, "ground_state": {"method": "r²SCAN", "program": "dft", "energy_above_hull_meV_per_atom": 0, "magnetic_order": "none"}, "notes_on_the_results": {"notes": ["Miller's ratio is the powder's d over the cube of the mean linear susceptibility. The run bounds its own numerical error at 0.05 pm/V in an entry of d.", "A vibration at Γ is imaginary, at 24i cm⁻¹, so in r²SCAN the crystal would distort, unless zero-point motion or heat holds it. The values are for the structure as it stands."]}, "run_times": {"this_property": ["r²SCAN DFPT Raman tensors and χ⁽²⁾ with their ground state (12 atoms, 5×5×5 k-mesh, further k-points of its own for the field's response): 57 s on 16 vCPUs (AMD EPYC)."]}}